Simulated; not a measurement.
{"formula": "NaPbB5O9", "space_group": "P2_1/c", "property": "point defect", "of": {"defect": "interstitial O"}, "method": {"name": "r²SCAN supercell at one k-point, searched from several starting structures in PBEsol, corrected for its size, and set against HSE06's band edges", "program": "VASP 6.6.1, with our DFT code for the band edges and the permittivity, and pydefect 0.10.1 for the correction"}, "notes": ["Charges from +2 to −2 were calculated, in a supercell of 128 atoms whose images lie 9.4 Å apart. There, at one mean-value k-point, away from Γ, VASP relaxed 16 defect structures with PBEsol, and then, with r²SCAN, the best at each charge that the defect held. A relaxation stops, often at its first step in the second functional, once it is predicted to gain under 4 meV more in the first or 8 meV in the second, and that gain is counted. One that runs out of steps may have up to 50 meV left. The size correction (after Kumagai and Oba) uses a static permittivity of 6.2 to 10.6 by axis.", "The band edges are HSE06's, by our DFT code, 5.9 eV apart. Aligned by the mean electrostatic potential, HSE06's valence-band top lies 0.61 eV below r²SCAN's, and its conduction-band bottom 0.26 eV above r²SCAN's, whose gap is 5.08 eV with the supercell's settings. These values leave out spin–orbit coupling, which narrows the ground state's gap by 0.43 eV. Unless it is said below, a deep level stays put while those edges move, so its depth changes by that edge's shift.", "Each charge's spin was chosen at a k-point that splits degenerate levels, and in PBEsol unless another came close there, so a higher one may be the true one. Only its likeliest places were calculated, so a lower one may have been missed. Only the nearest neighbours are listed, so longer bonds may be left out.", "The remaining notes are on the crystal's structure and ground state.", "The gap in r²SCAN is typically 20 to 30% too narrow, by our tests.", "With spin–orbit coupling a gap in r²SCAN is usually too narrow, so it needn't be nearer the real one than the gap without."], "caution": "Some of these results are doubtful; see the notes after them.", "values": {"stable_charges": null, "transition_levels": null, "formation_energy_with_fermi_level_at_valence_band_top_eV": null, "formation_energy_with_fermi_level_in_mid_gap_eV": null}, "structure": {"cell": {"a": 6.525, "b": 13.067, "c": 8.594, "beta": 104.74}, "sites": [["Na", "4e", 0.0351, 0.0886, 0.3704], ["Pb", "4e", 0.4107, 0.7112, 0.4442], ["B", "4e", 0.0449, 0.1516, 0.8535], ["B", "4e", 0.0806, 0.2455, 0.1178], ["B", "4e", 0.2934, 0.5516, 0.7538], ["B", "4e", 0.3349, 0.1129, 0.7257], ["B", "4e", 0.4105, 0.562, 0.1314], ["O", "4e", 0.0044, 0.6733, 0.4933], ["O", "4e", 0.0107, 0.7436, 0.7556], ["O", "4e", 0.0828, 0.5636, 0.7211], ["O", "4e", 0.2463, 0.1934, 0.6024], ["O", "4e", 0.267, 0.1287, 0.8706], ["O", "4e", 0.2722, 0.0139, 0.6492], ["O", "4e", 0.3334, 0.6526, 0.0731], ["O", "4e", 0.3715, 0.0426, 0.3181], ["O", "4e", 0.4309, 0.6264, 0.7312]], "relaxed_in": "r²SCAN", "starting_structure": "a measured one from the Crystallography Open Database"}, "ground_state": {"method": "r²SCAN", "program": "our DFT code", "energy_above_hull_meV_per_atom": 0, "magnetic_order": "none"}, "notes_on_the_results": {"notes": ["The defect's levels aren't settled, since at a charge of +2 the whole cell rearranged. Started from the same rearrangement, the perfect supercell gains nothing that matters in PBEsol, so the rearrangement is the defect's own, and reaches too far for this cell.", "The study goes on without counting those runs of the defect, so none of the numbers below is settled. That leaves no calculated state at a charge of +2, though one there may be stable. It may lie far lower, so any formation energy below may be far too high, and any charge beyond those that were calculated is a guess. As the Fermi level rises through the gap, the defect's charge goes from +1 to 0, then −1, then −2. (+1/0) lies 0.97 eV above the valence-band top and 4.97 eV below the conduction-band bottom. (0/−1) lies 1.88 eV above the valence-band top and 4.07 eV below the conduction-band bottom. (−1/−2) lies 2.88 eV above the valence-band top and 3.07 eV below the conduction-band bottom.", "At a charge of −2, it has 1 B at 1.39 Å. At a charge of −1, with one unpaired electron and 74% of the atoms' spin on one O, it has 1 B at 1.47 Å. At a charge of 0, it has 1 B at 1.56 Å and 1 Pb at 2.01 Å. At a charge of +1, with one unpaired electron and 64% of the atoms' spin on one O, it has 1 B at 1.52 Å and 1 Pb at 2.03 Å.", "Formation energy, not settled: 1.63 eV with the Fermi level in mid-gap (1.84 eV at the valence-band top and −4.31 eV at the conduction-band bottom), under the conditions of growth that favour the defect most, with a chemical potential, counted from the element at 0 K, of −1.10 eV for O, in equilibrium with O₂ gas at 1000 K and 1 bar. Under the conditions that favour it least, it costs 2.03 eV more. Where the energy is below zero, the defect would form until it had moved the Fermi level.", "At a charge of −1 the defect can capture an electron from the conduction-band bottom, which frees 3.07 eV. Its luminescence isn't settled, since its levels aren't, so these numbers are only for information. The atoms then move, by 5.4 amu^½ Å in mass-weighted distance, and give 1.52 eV to phonons, so the emission peaks at 1.54 eV. Of that relaxation, 0.41 eV is the correction for the cell's size, mostly for the ions' polarisation beyond it. The motion and its forces are only those within the cell. By the forces that set off that motion, the phonons' mean energy is 82 meV, and so the Huang–Rhys factor is 19. That makes the band 0.83 eV wide at half its height in the cold, and 0.87 eV at 300 K. The two states' parabolas cross 0.39 eV up, which is the classical barrier to capture without light. Any error in HSE06's gap passes into these energies.", "These further numbers aren't settled. A state at a charge of +2 isn't counted, since the whole cell rearranged. If it is counted, then by r²SCAN's own states, at +2, +1, 0, −1 and −2, (+2/+1) lies 0.47 eV above the valence-band top.", "The remaining notes are on the crystal's structure and ground state.", "The ground state's band edges weren't searched for again with spin–orbit coupling, so its gap with that may be too wide."], "on_the_method": {"known_error": "This sort of defect wasn't checked systematically, but donors' levels deeper than 0.1 eV were 0.4 eV from measured ones on average, and anion vacancies' 0.6 eV; formation energies were 0.5 eV off for Schottky and Frenkel pairs, nearly all in halides, and a like calculation of neutral oxygen vacancies was 0.8 eV off."}}, "run_times": {"this_property": ["Our DFT code, r²SCAN single point (64 atoms, 20 k-points): 11 s on 16 vCPUs (AMD EPYC).", "Our DFT code, HSE06 single point with band energies (64 atoms, 8 k-points, bands at 1 k-point): 4.0 min on 32 vCPUs (AMD EPYC).", "Our DFT code, r²SCAN single point with band energies (64 atoms, 45 k-points, bands at 4 k-points): 17 s on 16 vCPUs (AMD EPYC).", "Our DFT code, r²SCAN DFPT Γ-point phonons, permittivity and Born charges with their ground state (64 atoms, 20 k-points, further k-points of its own for the field's response): 5.8 min on 16 vCPUs (AMD EPYC).", "pydefect, finite-size charge corrections, 17 runs: 2 to 5 s each on 4 vCPUs (AMD EPYC), summing to 52 s.", "Its runs, timed or not, include those on the perfect crystal, and any on an element, but not those behind its hull of competing phases."]}}